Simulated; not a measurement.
{"material": "amorphous SiO₂/largely crystalline HfO₂ with an oxide layer of 50% In and 50% Mo", "family": "dipole layers between amorphous silica and largely crystalline hafnia", "design": {"dopant": "Mo", "codopant": "In", "share": 50}, "added_cations_1e14_per_cm2": {"In": 3.63, "Mo": 3.63}, "method": "Learned potentials made this structure. NEP89 quenched the two films, and PET-MAD relaxed them, and then, with every mass set to 25 u, melted the middle of the stack at 5000 K, held it at 3200 K for 4.5 ps, cooled it to 1400 K in 9 ps and then to 100 K, and relaxed it. r²SCAN at 500 eV (PAW, Γ point, dipole correction) then relaxed it for up to 12 steps, towards 0.12 eV/Å. Atoms tagged 0 stayed where the potentials put them, and those tagged 2 moved as one body. The undoped stacks' and crystalline oxides' values were calculated beforehand in the DFT code, with the same PAW files. A threshold shift is the vacuum step of a blank, which is the same stack with a layer of HfO₂, less this stack's.", "check_against_measurements": "This method missed its check: for six elements, differences between mean shifts were 0.32 V off, where 0.25 was allowed and predicting no change gives 0.44. That supports a large change's direction, and not its size. The other quantities are unchecked. No measured shift was compared for In. No measured shift was compared for Mo.", "limits": "There is no silicon channel, gate metal or fixed charge, and the layer was put at the interface by hand. The potentials have no explicit long-range electrostatics. PET-MAD's energies favour large dipoles more than r²SCAN's do, so it probably exaggerates differences between layers. The slab's free faces can set its gap. The melt's height is fixed by an assumed volume for each oxide, which the added thickness mostly repeats.", "note": "This is one small glass. Its step scatters from glass to glass by 0.6 to 1.2 V, depending on the layer, so only the mean of many is a prediction. A state's shares are as the DFT code divides it among the atoms, and another division would give other shares.", "zero_of_the_shifts": "The blank only adds HfO₂ to HfO₂, which should shift nothing, yet its vacuum step lies 0.26 ± 0.05 V from that of the stack with no layer, for an unknown cause. So the zero of these shifts is unsure by about that much, and those from the blank were mostly more negative than the measured ones. This layer's mean shift is negative from the blank and positive from the stack with no layer, so the calculation doesn't show which way it moves a threshold.", "threshold_shift_of_all_cells_V": {"mean": -0.236, "standard_error": 0.079, "cells": 126, "mean_from_the_stack_with_no_layer": 0.022}, "r2SCAN": {"vacuum_step_hafnia_less_silica_eV": -1.53, "slab_gap_eV": 2.896, "highest_filled_state_shares": {"O": 0.95, "Si": 0.0, "Hf": 0.04, "In": 0.0, "Mo": 0.0}, "lowest_empty_state_shares": {"O": 0.39, "Si": 0.01, "Hf": 0.02, "In": 0.11, "Mo": 0.48}, "threshold_shift_V": -0.04, "largest_force_left_eV_per_angstrom": 0.08, "dopants": {"In": {"effective_coordination_number": 4.33, "oxygen_bond_angstrom": 2.108, "share_of_its_oxygens_on_Si": 0.19, "share_of_its_oxygens_on_Hf": 0.44}, "Mo": {"effective_coordination_number": 4.16, "oxygen_bond_angstrom": 1.793, "share_of_its_oxygens_on_Si": 0.17, "share_of_its_oxygens_on_Hf": 0.39}}, "Si_O_Si_bridges": 45, "oxygens_on_one_Si": 6, "O_O_bonds": 0}, "structure_from_the_learned_potentials": {"cell_angstrom": [10.5, 10.5, 30.0], "elements": "O Si Si O O Si Si O O Si O O O O O O Si Si O O O O O Si O O O O O Si O O Si Si Si O O O O O Si O Si O O Si O Si O O O O O O Si Si Si O Si O Si O O O O O Si Si Si O O O O O O O Hf O O Hf Hf O Hf O Hf O O Hf O O O Hf O O Hf O Hf O O Hf O O O O Hf O O O Hf Hf O O O Hf O Hf O Hf O O O Hf O Hf O Hf O O O Hf O O Hf O O Hf O Hf O O O Hf O O O O O O O In O O O Mo Mo O O O O Mo O O In Mo O O O O In In", "tags": "01110110100100100000110011110000010110001101001101000110001101001101100012212112121121211212222111121122221221122221211121122112121112212211212211111111111111111111111111", "positions_angstrom": [[3.617, 1.126, 7.405], [10.262, 1.8, 11.655], [6.726, 0.53, 11.346], [7.841, 0.697, 10.181], [2.63, 7.328, 5.579], [6.75, 5.923, 12.101], [3.852, 1.234, 11.133], [6.095, 4.151, 5.816], [5.979, 4.533, 12.491], [1.507, 3.139, 6.202], [9.418, 0.23, 6.033], [9.359, 3.156, 11.428], [2.141, 4.634, 5.963], [0.182, 6.115, 6.025], [6.148, 3.139, 10.221], [10.441, 2.784, 5.869], [6.279, 2.517, 6.006], [1.749, 6.162, 6.355], [7.219, 9.412, 6.884], [8.988, 1.961, 7.956], [3.07, 0.136, 12.014], [5.652, 1.238, 15.888], [2.459, 2.173, 5.305], [8.832, 9.543, 6.985], [6.74, 1.844, 12.337], [1.359, 7.849, 9.797], [9.548, 7.962, 10.809], [10.467, 4.592, 13.263], [9.32, 8.074, 6.589], [2.61, 7.685, 8.674], [4.846, 8.746, 6.346], [6.202, 2.205, 7.605], [6.778, 5.261, 6.806], [6.076, 8.662, 13.325], [9.443, 6.507, 6.961], [7.275, 9.905, 17.317], [9.755, 0.453, 12.414], [1.699, 2.822, 7.796], [9.465, 6.393, 8.592], [7.808, 2.2, 5.554], [9.692, 4.716, 11.837], [5.996, 6.523, 10.778], [3.26, 8.761, 6.122], [0.118, 5.528, 10.756], [5.09, 1.649, 5.289], [9.194, 1.832, 6.331], [2.896, 1.601, 9.885], [3.326, 9.031, 12.195], [9.324, 9.931, 8.484], [8.292, 5.542, 11.893], [3.969, 6.852, 8.988], [2.619, 8.9, 7.6], [6.53, 4.688, 8.306], [10.434, 1.232, 10.102], [5.803, 3.085, 11.809], [3.077, 2.262, 8.432], [6.088, 8.315, 7.252], [6.265, 6.781, 6.761], [10.392, 6.919, 9.906], [1.018, 2.342, 12.557], [3.602, 1.123, 5.775], [4.254, 2.581, 11.955], [8.343, 5.433, 6.462], [1.749, 6.509, 7.962], [5.251, 0.549, 10.627], [6.585, 7.129, 13.182], [5.746, 3.326, 8.683], [9.122, 0.883, 9.188], [5.081, 7.542, 9.953], [5.972, 8.356, 8.884], [3.092, 10.142, 5.272], [4.138, 3.494, 8.533], [6.854, 1.006, 19.232], [0.264, 7.921, 22.705], [0.313, 9.672, 24.659], [4.071, 1.114, 18.976], [1.679, 9.67, 23.184], [6.669, 9.676, 21.055], [4.386, 9.63, 17.216], [6.928, 2.664, 23.203], [0.088, 7.96, 20.599], [5.516, 0.918, 22.714], [7.999, 2.697, 19.211], [4.157, 2.703, 20.925], [9.519, 4.414, 24.295], [2.199, 2.604, 17.376], [8.372, 9.668, 24.725], [10.467, 4.489, 20.633], [9.509, 1.144, 18.662], [8.039, 4.413, 22.916], [6.746, 4.421, 19.14], [6.928, 6.164, 23.203], [3.114, 9.668, 24.719], [8.373, 6.168, 24.725], [1.678, 2.669, 23.182], [1.405, 9.578, 20.943], [5.198, 7.902, 20.613], [4.149, 6.106, 20.804], [4.206, 9.744, 20.671], [6.931, 9.666, 23.198], [1.553, 0.888, 19.146], [2.38, 5.749, 17.227], [5.558, 2.664, 24.675], [5.512, 4.413, 22.716], [1.678, 6.17, 23.184], [2.794, 7.921, 22.9], [9.4, 2.714, 20.697], [8.042, 7.916, 22.911], [9.518, 7.916, 24.294], [5.309, 4.399, 20.605], [6.656, 6.146, 21.031], [5.513, 7.909, 22.716], [8.372, 2.663, 24.728], [9.52, 0.917, 24.293], [5.558, 6.162, 24.675], [2.712, 2.669, 19.43], [0.262, 4.419, 22.703], [5.342, 1.012, 20.624], [7.8, 2.987, 17.135], [6.675, 7.925, 19.188], [0.315, 2.67, 24.66], [2.702, 6.122, 19.306], [6.705, 2.72, 21.041], [4.261, 4.418, 24.297], [5.557, 9.666, 24.666], [3.064, 9.844, 18.942], [1.408, 6.214, 21.053], [2.796, 0.918, 22.898], [9.375, 9.722, 20.626], [4.261, 7.917, 24.297], [3.71, 7.881, 19.104], [6.784, 9.642, 12.22], [0.099, 0.916, 20.55], [2.792, 4.422, 22.901], [0.314, 6.168, 24.661], [7.796, 9.681, 19.334], [0.267, 0.924, 22.703], [4.262, 0.916, 24.295], [1.362, 4.391, 19.219], [1.401, 2.634, 21.057], [8.045, 0.916, 22.908], [7.83, 6.166, 19.268], [3.115, 2.669, 24.711], [3.115, 6.171, 24.716], [9.332, 6.288, 20.681], [1.046, 7.447, 18.871], [1.891, 8.438, 12.554], [5.351, 4.384, 16.112], [2.511, 3.752, 14.634], [0.191, 9.256, 11.82], [9.191, 8.132, 18.637], [7.796, 4.5, 14.763], [4.452, 8.751, 13.322], [0.032, 8.418, 17.302], [5.846, 10.114, 16.317], [6.404, 9.14, 14.837], [9.781, 9.7, 16.418], [9.333, 4.605, 18.796], [0.006, 6.997, 16.295], [7.138, 4.451, 16.31], [0.672, 1.581, 15.075], [7.655, 5.973, 17.154], [0.583, 1.137, 17.12], [0.881, 3.225, 14.299], [4.079, 8.479, 10.837], [0.0, 3.918, 15.746], [1.565, 9.514, 17.41], [3.936, 4.344, 18.939], [3.424, 4.08, 16.605], [0.381, 5.094, 17.346]]}, "structure_after_r2SCAN": {"cell_angstrom": [10.5, 10.5, 30.0], "elements": "O Si Si O O Si Si O O Si O O O O O O Si Si O O O O O Si O O O O O Si O O Si Si Si O O O O O Si O Si O O Si O Si O O O O O O Si Si Si O Si O Si O O O O O Si Si Si O O O O O O O Hf O O Hf Hf O Hf O Hf O O Hf O O O Hf O O Hf O Hf O O Hf O O O O Hf O O O Hf Hf O O O Hf O Hf O Hf O O O Hf O Hf O Hf O O O Hf O O Hf O O Hf O Hf O O O Hf O O O O O O O In O O O Mo Mo O O O O Mo O O In Mo O O O O In In", "tags": "01110110100100100000110011110000010110001101001101000110001101001101100012212112121121211212222111121122221221122221211121122112121112212211212211111111111111111111111111", "positions_angstrom": [[3.617, 1.126, 7.405], [10.482, 1.827, 11.583], [6.783, 0.525, 11.301], [7.923, 0.733, 10.187], [2.63, 7.328, 5.579], [6.83, 5.879, 12.025], [3.906, 1.21, 11.117], [6.095, 4.151, 5.816], [6.071, 4.503, 12.491], [1.507, 3.139, 6.202], [9.418, 0.23, 6.033], [9.48, 3.13, 11.462], [2.141, 4.634, 5.963], [0.182, 6.115, 6.025], [6.173, 3.133, 10.212], [10.441, 2.784, 5.869], [6.279, 2.517, 6.006], [1.749, 6.162, 6.355], [7.219, 9.412, 6.884], [8.988, 1.961, 7.956], [3.157, 0.092, 12.003], [6.296, 1.458, 15.361], [2.459, 2.173, 5.305], [8.832, 9.543, 6.985], [6.794, 1.818, 12.314], [1.384, 7.884, 9.802], [9.614, 7.946, 10.848], [10.69, 4.717, 13.111], [9.32, 8.074, 6.589], [2.61, 7.685, 8.674], [4.846, 8.746, 6.346], [6.202, 2.205, 7.605], [6.778, 5.261, 6.806], [6.249, 8.657, 13.269], [9.443, 6.507, 6.961], [7.992, 10.346, 16.969], [10.108, 0.475, 12.396], [1.699, 2.822, 7.796], [9.465, 6.393, 8.592], [7.808, 2.2, 5.554], [9.79, 4.713, 11.75], [6.039, 6.429, 10.704], [3.26, 8.761, 6.122], [0.199, 5.503, 10.646], [5.09, 1.649, 5.289], [9.194, 1.832, 6.331], [2.934, 1.578, 9.882], [3.47, 9.008, 12.262], [9.324, 9.931, 8.484], [8.365, 5.494, 11.756], [3.969, 6.852, 8.988], [2.619, 8.9, 7.6], [6.53, 4.688, 8.306], [10.522, 1.269, 10.022], [5.858, 3.059, 11.802], [3.077, 2.262, 8.432], [6.088, 8.315, 7.252], [6.265, 6.781, 6.761], [10.411, 6.92, 9.883], [1.286, 2.503, 12.322], [3.602, 1.123, 5.775], [4.313, 2.546, 11.956], [8.343, 5.433, 6.462], [1.749, 6.509, 7.962], [5.305, 0.539, 10.591], [6.682, 7.108, 13.083], [5.746, 3.326, 8.683], [9.179, 0.893, 9.177], [5.117, 7.496, 9.946], [5.972, 8.356, 8.884], [3.092, 10.142, 5.272], [4.138, 3.494, 8.533], [7.537, 1.481, 18.89], [1.043, 8.4, 22.379], [1.092, 10.151, 24.334], [4.724, 1.538, 18.738], [2.458, 10.149, 22.859], [7.452, 10.168, 20.725], [5.082, 10.099, 17.042], [7.706, 3.142, 22.877], [0.84, 8.421, 20.269], [6.295, 1.397, 22.389], [8.696, 3.17, 18.904], [4.909, 3.172, 20.621], [10.298, 4.894, 23.969], [2.941, 3.021, 17.042], [9.15, 10.147, 24.399], [11.213, 4.97, 20.318], [10.143, 1.538, 18.376], [8.818, 4.892, 22.59], [7.45, 4.9, 18.813], [7.706, 6.644, 22.877], [3.893, 10.147, 24.393], [9.152, 6.647, 24.399], [2.457, 3.148, 22.856], [2.221, 10.026, 20.562], [5.956, 8.367, 20.289], [4.902, 6.584, 20.488], [4.972, 10.188, 20.411], [7.71, 10.144, 22.873], [2.207, 1.411, 18.835], [3.079, 6.146, 16.867], [6.336, 3.143, 24.35], [6.291, 4.892, 22.391], [2.456, 6.649, 22.859], [3.572, 8.4, 22.575], [10.144, 3.187, 20.37], [8.821, 8.394, 22.586], [10.296, 8.396, 23.969], [6.032, 4.874, 20.29], [7.417, 6.623, 20.709], [6.292, 8.388, 22.39], [9.151, 3.142, 24.402], [10.298, 1.396, 23.968], [6.337, 6.641, 24.35], [3.46, 3.152, 19.107], [1.041, 4.898, 22.377], [6.071, 1.468, 20.31], [8.435, 3.413, 16.838], [7.424, 8.409, 18.86], [1.094, 3.149, 24.334], [3.451, 6.57, 18.958], [7.465, 3.192, 20.715], [5.039, 4.897, 23.971], [6.336, 10.145, 24.34], [3.697, 10.281, 18.773], [2.174, 6.67, 20.722], [3.575, 1.397, 22.573], [10.15, 10.182, 20.315], [5.04, 8.396, 23.971], [4.425, 8.342, 18.816], [6.896, 9.616, 12.117], [0.794, 1.42, 20.249], [3.571, 4.901, 22.575], [1.092, 6.647, 24.335], [8.556, 10.196, 18.986], [1.046, 1.402, 22.377], [5.041, 1.396, 23.97], [2.061, 4.846, 18.873], [2.159, 3.126, 20.745], [8.823, 1.395, 22.582], [8.557, 6.644, 18.944], [3.894, 3.148, 24.386], [3.894, 6.65, 24.39], [10.086, 6.767, 20.354], [1.774, 7.872, 18.538], [2.046, 8.392, 12.63], [5.958, 4.814, 15.908], [2.948, 4.127, 14.184], [0.382, 9.201, 11.784], [9.928, 8.596, 18.326], [8.312, 4.896, 14.476], [4.633, 8.82, 13.379], [0.738, 8.822, 16.968], [6.49, 10.423, 16.039], [6.778, 9.14, 14.721], [10.488, 10.07, 16.055], [10.03, 5.058, 18.498], [0.698, 7.376, 15.985], [7.749, 4.884, 16.06], [1.28, 1.836, 14.811], [8.347, 6.412, 16.838], [1.285, 1.548, 16.852], [1.322, 3.473, 14.025], [4.199, 8.413, 10.917], [0.604, 4.138, 15.588], [2.227, 9.985, 17.175], [4.644, 4.818, 18.673], [3.986, 4.486, 16.063], [1.067, 5.503, 17.018]]}, "run_times": ["melt and quench of 2 cells with the learned potential PET-MAD, 64 runs (170 atoms): 1,964 to 9,350 s each on 4 vCPUs (AMD EPYC, Intel Xeon).", "r²SCAN relaxation, 128 runs (170 atoms): 116 to 1,309 s each on 16 vCPUs (AMD EPYC, Intel Xeon).", "HSE06 single point, 4 runs (170 atoms): 805 to 995 s each on 16 vCPUs (Intel Xeon)."]}